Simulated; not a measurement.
{"material": "amorphous ZrO₂", "defect": "H in place of O", "method": "These results are calculated by density functional theory, in the hybrid HSE06 unless a key names another functional. The film is modelled by 6 periodic cells, with no surface, which were chosen from 12 for a low energy and a wide gap. First the learned potential PET-MAD-S 1.6 quenched them from the melt at about 70 K/ps, with springs to keep hot anions from pairing. r²SCAN then aged each by keeping whichever of over 100 local disturbances lowered it, and r²SCAN+rVV10 relaxed it to zero stress. Plain r²SCAN then relaxed its atoms once more. Each site is a random O atom of a cell. The film only relaxes about the defect, and isn't melted or annealed with it, so an impurity that was there during growth may be bonded otherwise. Our plane-wave PAW DFT code relaxed each charge at fixed volume and spin, first in r²SCAN (500 eV) from distorted starts and from the neighbouring charges' structures, and then in HSE06 (450 eV) from the best of those, at Γ. Spin–orbit coupling and zero-point motion are left out. Charged cells have Kumagai and Oba's correction, and vertical levels that of Gake et al., both in our own code, with the film's dielectric constants from perturbation theory in r²SCAN, at Γ in one to three of its cells.", "known_error": "In our tests, mostly on vacancies, H and main-group guests in oxides and nitrides, a site's thermodynamic level in HSE06 moved by 0.05 eV in VASP at the same structures (root mean square), by 0.2 in a cell four times as large, and by 0.2 with 60% more starts, which moved a mean of six sites by 0.1. Most hardly moved, and a few by 1 eV or more. Those starts moved HSE06's vertical levels by 0.4 eV, and formation energies in both HSE06 and r²SCAN by 0.2, apart from two sites in Si₃N₄. Where we compared them, HSE06's gaps of such cells lay from about 1.5 eV under measured ones (SiO₂ and AlN) to about 1 over (Nb₂O₅), so whether a level near an edge is in a real film's gap isn't settled.", "check_against_measurements": "In HSE06, eleven vertical levels in amorphous oxides were 0.9 eV from measured absorption, photoemission and detrapping energies (root mean square), which misses our bar of 0.6, though an absorption also has the attraction that these leave out. The error in a change was 1.2 eV, against 2.1 for predicting none. HSE06's thermodynamic levels in two silicate glasses failed against redox potentials in melts: under 80% of pairs were in order, and changes were worse than predicting none. A melt compensates each charge and these cells don't, and the errors follow the defect's charge, by about 1 eV for each unit.", "definitions": "A level is the Fermi level at which two relaxed charges are equal in energy, whatever barrier lies between them. A vertical level keeps the atoms of its first charge, and has no attraction between electron and hole. Each method's edges are its own highest filled and lowest empty levels of the same cell with nothing added. They can be tail states, and they and the film's own traps can lie on the miscoordinated atoms that a fast quench leaves. U is the level at which a charge gains an electron less that at which it loses one. It is given only at sites where every carrier is on or beside the defect, so its mean needn't be the difference of the mean levels. A carrier counts as spread if under about half of it lies in a sphere of 15 atoms' volume. So small a cell can't hold a shallow, hydrogen-like state. A state with no unpaired electron is spin-restricted. Each method has its own state of each charge, which is the lowest that it found, except that one with a spread carrier has to be 0.7 eV lower to count, and one with a carrier trapped elsewhere 0.5 eV. Charges that weren't tried can be lower, as the film itself can trap further carriers. A bond is any contact within 0.45 Å of the covalent radii's sum that no third atom bridges at over 80°. Formation energies have the Fermi level at the method's own valence edge, and exchange atoms with H₂ molecules and O₂ molecules. They leave out what the glass itself gained, where undoing the defect shows a gain.", "charges_tried": ["+1", "0", "−1"], "sites": 6, "levels": [{"charges": "+1/0", "above_valence_edge_in_hse06_ev": {"mean": 4.58, "standard_deviation": 0.14, "sites": 6}, "below_conduction_edge_in_hse06_ev": {"mean": 0.63, "standard_deviation": 0.06, "sites": 6}, "above_valence_edge_by_site_in_hse06_ev": [4.67, 4.77, 4.44, 4.41, 4.59, 4.62], "above_valence_edge_where_all_carriers_are_on_or_beside_the_defect_in_hse06_ev": {"mean": 4.61, "standard_deviation": 0.13, "sites": 5}, "above_valence_edge_in_r2scan_ev": {"mean": 3.74, "standard_deviation": 0.13, "sites": 6}, "notes_on_hse06": ["At 5 of the 6 sites the spin changes on the atoms beside the H, and hardly on the H itself.", "At 1 of the 6 sites a carrier lies mainly on the film's atoms beyond the defect's first neighbours at charge 0, in a trap that the film has anyway or that the defect made."]}, {"charges": "0/−1", "above_valence_edge_in_hse06_ev": {"mean": 4.67, "standard_deviation": 0.24, "sites": 6}, "below_conduction_edge_in_hse06_ev": {"mean": 0.54, "standard_deviation": 0.21, "sites": 6}, "above_valence_edge_by_site_in_hse06_ev": [4.92, 4.79, 4.61, 4.49, 4.9, 4.31], "above_valence_edge_where_all_carriers_are_on_or_beside_the_defect_in_hse06_ev": {"mean": 4.67, "standard_deviation": 0.32, "sites": 3}, "above_valence_edge_in_r2scan_ev": {"mean": 3.81, "standard_deviation": 0.21, "sites": 6}, "notes_on_hse06": ["At 3 of the 6 sites the spin changes on the atoms beside the H, and hardly on the H itself.", "At 2 of the 6 sites a carrier lies mainly on the film's atoms beyond the defect's first neighbours at charge −1, in a trap that the film has anyway or that the defect made.", "At 1 of the 6 sites a carrier lies mainly on the film's atoms beyond the defect's first neighbours at charge 0 and −1, in a trap that the film has anyway or that the defect made."]}, {"charges": "+1/−1", "above_valence_edge_in_hse06_ev": {"mean": 4.63, "standard_deviation": 0.16, "sites": 6}, "below_conduction_edge_in_hse06_ev": {"mean": 0.58, "standard_deviation": 0.1, "sites": 6}, "above_valence_edge_by_site_in_hse06_ev": [4.79, 4.78, 4.53, 4.45, 4.75, 4.47], "above_valence_edge_where_all_carriers_are_on_or_beside_the_defect_in_hse06_ev": {"mean": 4.68, "standard_deviation": 0.19, "sites": 3}, "above_valence_edge_in_r2scan_ev": {"mean": 3.78, "standard_deviation": 0.15, "sites": 6}, "notes_on_hse06": ["At 3 of the 6 sites a carrier lies mainly on the film's atoms beyond the defect's first neighbours at charge −1, in a trap that the film has anyway or that the defect made."]}], "vertical_levels": [{"from_charge": "0", "to_charge": "+1", "above_valence_edge_in_hse06_ev": {"mean": 3.71, "standard_deviation": 0.16, "sites": 5}, "below_conduction_edge_in_hse06_ev": {"mean": 1.51, "standard_deviation": 0.05, "sites": 5}, "above_valence_edge_by_site_in_hse06_ev": [3.8, 3.89, null, 3.47, 3.74, 3.65], "notes_on_hse06": ["At 1 of the 6 sites there is no value, as a carrier lay away from the defect, the orbital nearest the gap wasn't the defect's, the changed state wasn't found on it, or a calculation failed. The mean leaves such sites out."]}, {"from_charge": "−1", "to_charge": "0", "above_valence_edge_in_hse06_ev": {"mean": 4.1, "standard_deviation": 0.34, "sites": 2}, "below_conduction_edge_in_hse06_ev": {"mean": 1.21, "standard_deviation": 0.39, "sites": 2}, "above_valence_edge_by_site_in_hse06_ev": [4.34, 3.86, null, null, null, null], "notes_on_hse06": ["At 4 of the 6 sites there is no value, as a carrier lay away from the defect, the orbital nearest the gap wasn't the defect's, the changed state wasn't found on it, or a calculation failed. The mean leaves such sites out."]}], "u_by_charge_in_hse06_ev": {"0": {"mean": -0.01, "standard_deviation": 0.28, "sites": 3}}, "states_in_hse06": [{"charge": "+1", "sites_where_it_is_the_lowest_of_the_charges_tried_somewhere_in_the_gap": 6, "sites_by_unpaired_electrons": {"0": 6}, "bonds_of_the_added_H": {"Zr": {"mean_number": 3.0, "mean_length_angstrom": 2.18}}, "formation_energy_in_hse06_ev": {"mean": 0.63, "standard_deviation": 0.18, "sites": 6}, "formation_energy_in_r2scan_ev": {"mean": 1.63, "standard_deviation": 0.15, "sites": 6}}, {"charge": "0", "sites_by_where_its_carriers_lie": {"on or beside the defect": 5, "some trapped elsewhere in the film": 1}, "sites_where_it_is_the_lowest_of_the_charges_tried_somewhere_in_the_gap": 5, "sites_by_unpaired_electrons": {"1": 6}, "sites_by_element_with_most_spin": {"Zr": 6}, "the_guests_spin_and_bonds_are_of": "the 5 of these sites with no carrier elsewhere", "spin_on_the_added_H_where_the_state_has_unpaired_electrons": {"mean": 0.09, "standard_deviation": 0.03, "sites": 5}, "bonds_of_the_added_H": {"Zr": {"mean_number": 3.0, "mean_length_angstrom": 2.14}}, "formation_energy_in_hse06_ev": {"mean": 5.21, "standard_deviation": 0.29, "sites": 6}, "formation_energy_in_r2scan_ev": {"mean": 5.37, "standard_deviation": 0.26, "sites": 6}}, {"charge": "−1", "sites_by_where_its_carriers_lie": {"on or beside the defect": 3, "some trapped elsewhere in the film": 3}, "sites_where_it_is_the_lowest_of_the_charges_tried_somewhere_in_the_gap": 6, "sites_by_unpaired_electrons": {"0": 6}, "the_guests_spin_and_bonds_are_of": "the 3 of these sites with no carrier elsewhere", "bonds_of_the_added_H": {"Zr": {"mean_number": 3.0, "mean_length_angstrom": 2.17}}, "formation_energy_in_hse06_ev": {"mean": 9.88, "standard_deviation": 0.4, "sites": 6}, "formation_energy_in_r2scan_ev": {"mean": 9.18, "standard_deviation": 0.36, "sites": 6}}], "film": {"cells": 6, "atoms_in_a_cell": {"O": 72, "Zr": 36}, "atoms_of_all_its_cells_by_number_of_bonds_in_r2scan": {"O": {"2": 12, "3": 262, "4": 156, "5": 2}, "Zr": {"5": 6, "6": 79, "7": 109, "8": 21, "9": 1}}, "density_in_r2scan_rvv10_g_per_cm3": 5.51, "static_dielectric_constant_in_r2scan": 21.55, "electronic_dielectric_constant_in_r2scan": 4.72, "gap_in_hse06_ev": 5.21, "gap_in_r2scan_ev": 4.05, "cells_found_to_trap_one_hole_stably_with_nothing_added_in_hse06": "6 of 6", "level_of_that_hole_above_valence_edge_in_hse06_ev": {"mean": 0.97, "standard_deviation": 0.06, "sites": 6}, "cells_found_to_trap_one_electron_stably_with_nothing_added_in_hse06": "6 of 6", "level_of_that_electron_above_valence_edge_in_hse06_ev": {"mean": 4.61, "standard_deviation": 0.12, "sites": 6}}, "run_times": ["a batch of r²SCAN relaxations in our DFT code, 70 runs (108 atoms): 10 to 813 s each on 16 vCPUs (AMD EPYC).", "a batch of HSE06 relaxations in our DFT code, 32 runs (2 to 108 atoms): 13 to 840 s each on 16 vCPUs (AMD EPYC).", "a batch of HSE06 single points in our DFT code, 5 runs (108 atoms): 34 to 181 s each on 16 vCPUs (AMD EPYC)."]}